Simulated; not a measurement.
{"formula": "SrSn4Se5", "space_group": "Immm", "property": "Bader charges", "method": {"name": "r²SCAN+rVV10, with Bader's analysis of the density", "program": "our DFT code", "known_error": "In our tests on over 100 crystals, our DFT code's and VASP's mean charges of an element differed by 0.01 e in the median, and by about 0.3 e at most, in perchlorates, where our DFT code's match a calculation with all the electrons."}, "notes": ["Sites are numbered by element in the order of the structure's list, and are given only where an element's atoms differ by 0.05 e or more.", "A Bader charge is not an oxidation state: in a salt it's usually smaller, and in an alloy it also counts how the atoms share the space.", "Our own script averages the atoms' charges, and gives any maximum of the density on a bond between two like atoms of a non-metal or metalloid to those atoms.", "The values leave out spin–orbit coupling."], "caution": "The crystal's structure or ground state is in some doubt; see the notes after the results.", "values": {"mean_charges_e": {"Sr": 1.48, "Sn": 0.92, "Se": -1.03}, "charges_of_unlike_sites_e": {"Se1": -1.11, "Se2": -1.1, "Se3": -0.93}, "mean_basin_volumes_Å3": {"Sr": 19.1, "Sn": 24.0, "Se": 32.4}}, "structure": {"cell": {"a": 4.279, "b": 6.045, "c": 21.45}, "sites": [["Sr", "2a", 0, 0, 0], ["Sn", "4i", 0, 0, 0.202], ["Sn", "4i", 0, 0, 0.3991], ["Se", "2d", 0.5, 0, 0.5], ["Se", "4j", 0.5, 0, 0.1039], ["Se", "4j", 0.5, 0, 0.3014]], "relaxed_in": "r²SCAN+rVV10", "starting_structure": "a calculated one from the Alexandria database"}, "ground_state": {"method": "r²SCAN+rVV10", "program": "our DFT code", "energy_above_hull_meV_per_atom": 53, "magnetic_order": "none"}, "notes_on_the_results": {"notes": ["The remaining notes are on the crystal's structure and ground state.", "In r²SCAN+rVV10, a gap as narrow as this crystal's is often half the real one, or less."]}, "run_times": {"this_property": ["Our DFT code, r²SCAN+rVV10 single point with Bader charges (10 atoms, 200 k-points): 26 s on 4 vCPUs (AMD EPYC)."]}}